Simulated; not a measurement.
{"series": "Core levels of the products of the adsorption of SiH(NMe2)3 on bare silicides and aluminides", "what_changes": "the compound", "about": "These values are gathered from the members' own records, and the series may have further members that aren't given here. A pair of members is compared in the methods that have both. The methods disagree on it if two put it in opposite orders, each by more than any stated margin, and it's otherwise too close to tell if one is within that margin. Signs are counted likewise. A percentage is null where the mean size is within the margin. Agreement between methods doesn't show that they're right.", "quantities": [{"quantity": "Si 2p3/2 binding energy from the Fermi level, in eV", "methods_and_checks": ["Plane-wave PAW DFT in VASP 6.6.1, as the difference of total energies with and without a core hole, corrected on a surface for the hole's periodic images. Each functional takes the same structure, which r²SCAN+rVV10 in our DFT code relaxed, mostly from a learned potential's proposal. Each element's binding energies are tied to one measured line, so the functionals' agreement on their size shows little, and it's their changes between members that test them. The runs have a frozen core, and on our test molecules r²SCAN's 2p shifts of Al, Si, P and S were on average 6 to 7% larger than all-electron PySCF's, by up to 0.6 eV, and some metals' were off by as large a share or more. A small shift whose initial- and final-state parts nearly cancel can be off by a larger one. A member with unlike atoms of an element gives the sort that its note names. Unless the quantity names an element, that atom can be of another element from one member to the next, as the one that binds comes first. Outside metals each face has its own zero, its vacuum level, so a change of binding energy between faces includes that of their potentials, and spectra wouldn't show it as it stands. Members can differ in their site and coverage, and their own records have the known errors."], "members": [{"member": "bare CoSi₂(111), ending in a Si–Co–Si trilayer", "note": "2p3/2 of Si in C6H18N3Si, bonded to 3 N, and to Co of the surface; its sort is unchecked against measurements", "r²SCAN": 101.35, "RPBE": 101.32, "PBEsol": 101.32}, {"member": "bare NiSi(010), in the setting Pnma, whose b is the shortest axis", "note": "2p3/2 of Si in C6H18N3Si, bonded to 3 N, and to Si of the surface; its sort is unchecked against measurements", "r²SCAN": 101.47, "RPBE": 101.42, "PBEsol": 101.4}, {"member": "bare NiAl(110)", "note": "2p3/2 of Si in C6H18N3Si, bonded to 3 N, and to Ni of the surface; its sort is unchecked against measurements", "r²SCAN": 101.01, "RPBE": 100.99, "PBEsol": 100.99}, {"member": "bare RuAl(110)", "note": "2p3/2 of Si in C6H18N3Si, bonded to 3 N, and to Ru of the surface; its sort is unchecked against measurements", "r²SCAN": 100.46, "RPBE": 100.49, "PBEsol": 100.49}], "agreement": {"margin": 0.1, "all methods": {"on_each_member's_sign": {"agree": 4, "disagree": 0}, "on_each_pair's_order": {"agree": 5, "disagree": 0, "too_close_to_tell": 1}}, "RPBE against r²SCAN": {"on_each_member's_sign": {"agree": 4, "disagree": 0}, "on_each_pair's_order": {"agree": 5, "disagree": 0, "too_close_to_tell": 1}, "mean_difference": -0.0175, "mean_absolute_difference_as_percent_of_the_mean_size": 0.0, "mean_absolute_difference_in_changes_between_members_as_percent_of_their_mean_size": 7.4}, "PBEsol against r²SCAN": {"on_each_member's_sign": {"agree": 4, "disagree": 0}, "on_each_pair's_order": {"agree": 5, "disagree": 0, "too_close_to_tell": 1}, "mean_difference": -0.0225, "mean_absolute_difference_as_percent_of_the_mean_size": 0.0, "mean_absolute_difference_in_changes_between_members_as_percent_of_their_mean_size": 9.2}}}, {"quantity": "shift from free SiH(NMe2)3's Si bonded to H and 3 N, in eV", "methods_and_checks": ["Plane-wave PAW DFT in VASP 6.6.1, as the difference of total energies with and without a core hole, corrected on a surface for the hole's periodic images. Each functional takes the same structure, which r²SCAN+rVV10 in our DFT code relaxed, mostly from a learned potential's proposal. Each element's binding energies are tied to one measured line, so the functionals' agreement on their size shows little, and it's their changes between members that test them. The runs have a frozen core, and on our test molecules r²SCAN's 2p shifts of Al, Si, P and S were on average 6 to 7% larger than all-electron PySCF's, by up to 0.6 eV, and some metals' were off by as large a share or more. A small shift whose initial- and final-state parts nearly cancel can be off by a larger one. A member with unlike atoms of an element gives the sort that its note names. Unless the quantity names an element, that atom can be of another element from one member to the next, as the one that binds comes first. Outside metals each face has its own zero, its vacuum level, so a change of binding energy between faces includes that of their potentials, and spectra wouldn't show it as it stands. Members can differ in their site and coverage, and their own records have the known errors."], "members": [{"member": "bare CoSi₂(111), ending in a Si–Co–Si trilayer", "note": "2p3/2 of Si in C6H18N3Si, bonded to 3 N, and to Co of the surface; counted from free SiH(NMe2)3's Si bonded to H and 3 N; its sort is unchecked against measurements", "r²SCAN": 0.48, "RPBE": 0.31, "PBEsol": 0.43}, {"member": "bare NiSi(010), in the setting Pnma, whose b is the shortest axis", "note": "2p3/2 of Si in C6H18N3Si, bonded to 3 N, and to Si of the surface; counted from free SiH(NMe2)3's Si bonded to H and 3 N; its sort is unchecked against measurements", "r²SCAN": 0.03, "RPBE": -0.11, "PBEsol": 0.05}, {"member": "bare NiAl(110)", "note": "2p3/2 of Si in C6H18N3Si, bonded to 3 N, and to Ni of the surface; counted from free SiH(NMe2)3's Si bonded to H and 3 N; its sort is unchecked against measurements", "r²SCAN": -0.32, "RPBE": -0.46, "PBEsol": -0.29}, {"member": "bare RuAl(110)", "note": "2p3/2 of Si in C6H18N3Si, bonded to 3 N, and to Ru of the surface; counted from free SiH(NMe2)3's Si bonded to H and 3 N; its sort is unchecked against measurements", "r²SCAN": -0.95, "RPBE": -0.99, "PBEsol": -0.79}], "agreement": {"margin": 0.1, "all methods": {"on_each_member's_sign": {"agree": 3, "disagree": 0, "too_close_to_tell": 1}, "on_each_pair's_order": {"agree": 6, "disagree": 0}}, "RPBE against r²SCAN": {"on_each_member's_sign": {"agree": 3, "disagree": 0, "too_close_to_tell": 1}, "on_each_pair's_order": {"agree": 6, "disagree": 0}, "mean_difference": -0.123, "mean_absolute_difference_as_percent_of_the_mean_size": 27.5, "mean_absolute_difference_in_changes_between_members_as_percent_of_their_mean_size": 8.4}, "PBEsol against r²SCAN": {"on_each_member's_sign": {"agree": 3, "disagree": 0, "too_close_to_tell": 1}, "on_each_pair's_order": {"agree": 6, "disagree": 0}, "mean_difference": 0.04, "mean_absolute_difference_as_percent_of_the_mean_size": 14.6, "mean_absolute_difference_in_changes_between_members_as_percent_of_their_mean_size": 13.8}}}, {"quantity": "N 1s binding energy from the Fermi level, in eV", "methods_and_checks": ["Plane-wave PAW DFT in VASP 6.6.1, as the difference of total energies with and without a core hole, corrected on a surface for the hole's periodic images. Each functional takes the same structure, which r²SCAN+rVV10 in our DFT code relaxed, mostly from a learned potential's proposal. Each element's binding energies are tied to one measured line, so the functionals' agreement on their size shows little, and it's their changes between members that test them. The runs have a frozen core, and on our test molecules r²SCAN's 2p shifts of Al, Si, P and S were on average 6 to 7% larger than all-electron PySCF's, by up to 0.6 eV, and some metals' were off by as large a share or more. A small shift whose initial- and final-state parts nearly cancel can be off by a larger one. A member with unlike atoms of an element gives the sort that its note names. Unless the quantity names an element, that atom can be of another element from one member to the next, as the one that binds comes first. Outside metals each face has its own zero, its vacuum level, so a change of binding energy between faces includes that of their potentials, and spectra wouldn't show it as it stands. Members can differ in their site and coverage, and their own records have the known errors."], "members": [{"member": "bare CoSi₂(111), ending in a Si–Co–Si trilayer", "note": "1s of N in C6H18N3Si, bonded to 2 C and Si, and to Si of the surface; its sort is unchecked against measurements", "r²SCAN": 399.61, "RPBE": 399.61, "PBEsol": 399.75}, {"member": "bare NiSi(010), in the setting Pnma, whose b is the shortest axis", "note": "1s of N in C6H18N3Si, bonded to 2 C and Si, and to Si of the surface; its sort is unchecked against measurements", "r²SCAN": 400.19, "RPBE": 400.14, "PBEsol": 400.25}, {"member": "bare NiAl(110)", "note": "1s of N in C6H18N3Si, bonded to 2 C and Si, and to Al of the surface; its own record has a doubt; its sort is unchecked against measurements. With a hole in every cell the work function is under 2 eV, so the species probably draws too many electrons.", "r²SCAN": 399.3, "RPBE": 399.29, "PBEsol": 399.42}, {"member": "bare RuAl(110)", "note": "1s of N in C6H18N3Si, bonded to 2 C and Si, and to Ru of the surface; its sort is unchecked against measurements", "r²SCAN": 398.74, "RPBE": 398.8, "PBEsol": 398.95}], "agreement": {"margin": 0.1, "all methods": {"on_each_member's_sign": {"agree": 4, "disagree": 0}, "on_each_pair's_order": {"agree": 6, "disagree": 0}}, "RPBE against r²SCAN": {"on_each_member's_sign": {"agree": 4, "disagree": 0}, "on_each_pair's_order": {"agree": 6, "disagree": 0}, "mean_difference": 0.0, "mean_absolute_difference_as_percent_of_the_mean_size": 0.0, "mean_absolute_difference_in_changes_between_members_as_percent_of_their_mean_size": 7.3}, "PBEsol against r²SCAN": {"on_each_member's_sign": {"agree": 4, "disagree": 0}, "on_each_pair's_order": {"agree": 6, "disagree": 0}, "mean_difference": 0.132, "mean_absolute_difference_as_percent_of_the_mean_size": 0.0, "mean_absolute_difference_in_changes_between_members_as_percent_of_their_mean_size": 10.1}}}, {"quantity": "shift from free SiH(NMe2)3's N bonded to 2 C and Si, in eV", "methods_and_checks": ["Plane-wave PAW DFT in VASP 6.6.1, as the difference of total energies with and without a core hole, corrected on a surface for the hole's periodic images. Each functional takes the same structure, which r²SCAN+rVV10 in our DFT code relaxed, mostly from a learned potential's proposal. Each element's binding energies are tied to one measured line, so the functionals' agreement on their size shows little, and it's their changes between members that test them. The runs have a frozen core, and on our test molecules r²SCAN's 2p shifts of Al, Si, P and S were on average 6 to 7% larger than all-electron PySCF's, by up to 0.6 eV, and some metals' were off by as large a share or more. A small shift whose initial- and final-state parts nearly cancel can be off by a larger one. A member with unlike atoms of an element gives the sort that its note names. Unless the quantity names an element, that atom can be of another element from one member to the next, as the one that binds comes first. Outside metals each face has its own zero, its vacuum level, so a change of binding energy between faces includes that of their potentials, and spectra wouldn't show it as it stands. Members can differ in their site and coverage, and their own records have the known errors."], "members": [{"member": "bare CoSi₂(111), ending in a Si–Co–Si trilayer", "note": "1s of N in C6H18N3Si, bonded to 2 C and Si, and to Si of the surface; counted from free SiH(NMe2)3's N bonded to 2 C and Si; its sort is unchecked against measurements", "r²SCAN": 1.16, "RPBE": 0.97, "PBEsol": 1.04}, {"member": "bare NiSi(010), in the setting Pnma, whose b is the shortest axis", "note": "1s of N in C6H18N3Si, bonded to 2 C and Si, and to Si of the surface; counted from free SiH(NMe2)3's N bonded to 2 C and Si; its sort is unchecked against measurements", "r²SCAN": 1.17, "RPBE": 0.98, "PBEsol": 1.07}, {"member": "bare NiAl(110)", "note": "1s of N in C6H18N3Si, bonded to 2 C and Si, and to Al of the surface; counted from free SiH(NMe2)3's N bonded to 2 C and Si; its own record has a doubt; its sort is unchecked against measurements. With a hole in every cell the work function is under 2 eV, so the species probably draws too many electrons.", "r²SCAN": 0.37, "RPBE": 0.21, "PBEsol": 0.32}, {"member": "bare RuAl(110)", "note": "1s of N in C6H18N3Si, bonded to 2 C and Si, and to Ru of the surface; counted from free SiH(NMe2)3's N bonded to 2 C and Si; its sort is unchecked against measurements", "r²SCAN": -0.26, "RPBE": -0.32, "PBEsol": -0.16}], "agreement": {"margin": 0.1, "all methods": {"on_each_member's_sign": {"agree": 4, "disagree": 0}, "on_each_pair's_order": {"agree": 5, "disagree": 0, "too_close_to_tell": 1}}, "RPBE against r²SCAN": {"on_each_member's_sign": {"agree": 4, "disagree": 0}, "on_each_pair's_order": {"agree": 5, "disagree": 0, "too_close_to_tell": 1}, "mean_difference": -0.15, "mean_absolute_difference_as_percent_of_the_mean_size": 20.3, "mean_absolute_difference_in_changes_between_members_as_percent_of_their_mean_size": 8.3}, "PBEsol against r²SCAN": {"on_each_member's_sign": {"agree": 4, "disagree": 0}, "on_each_pair's_order": {"agree": 5, "disagree": 0, "too_close_to_tell": 1}, "mean_difference": -0.0425, "mean_absolute_difference_as_percent_of_the_mean_size": 12.5, "mean_absolute_difference_in_changes_between_members_as_percent_of_their_mean_size": 14.0}}}, {"quantity": "C 1s binding energy from the Fermi level, in eV", "methods_and_checks": ["Plane-wave PAW DFT in VASP 6.6.1, as the difference of total energies with and without a core hole, corrected on a surface for the hole's periodic images. Each functional takes the same structure, which r²SCAN+rVV10 in our DFT code relaxed, mostly from a learned potential's proposal. Each element's binding energies are tied to one measured line, so the functionals' agreement on their size shows little, and it's their changes between members that test them. The runs have a frozen core, and on our test molecules r²SCAN's 2p shifts of Al, Si, P and S were on average 6 to 7% larger than all-electron PySCF's, by up to 0.6 eV, and some metals' were off by as large a share or more. A small shift whose initial- and final-state parts nearly cancel can be off by a larger one. A member with unlike atoms of an element gives the sort that its note names. Unless the quantity names an element, that atom can be of another element from one member to the next, as the one that binds comes first. Outside metals each face has its own zero, its vacuum level, so a change of binding energy between faces includes that of their potentials, and spectra wouldn't show it as it stands. Members can differ in their site and coverage, and their own records have the known errors."], "members": [{"member": "bare CoSi₂(111), ending in a Si–Co–Si trilayer", "note": "1s of C in C6H18N3Si, bonded to 3 H and N; its sort is unchecked against measurements", "r²SCAN": 285.92, "RPBE": 285.91, "PBEsol": 285.89}, {"member": "bare NiSi(010), in the setting Pnma, whose b is the shortest axis", "note": "1s of C in C6H18N3Si, bonded to 3 H and N; its own record has a doubt; its sort is unchecked against measurements. With a hole in every cell the work function is under 2 eV, so the species probably draws too many electrons.", "r²SCAN": 286.01, "RPBE": 285.97, "PBEsol": 285.91}, {"member": "bare NiAl(110)", "note": "1s of C in C6H18N3Si, bonded to 3 H and N; its own record has a doubt; its sort is unchecked against measurements. With a hole in every cell the work function is under 2 eV, so the species probably draws too many electrons.", "r²SCAN": 285.85, "RPBE": 285.83, "PBEsol": 285.79}, {"member": "bare RuAl(110)", "note": "1s of C in C6H18N3Si, bonded to 3 H and N; its own record has a doubt; its sort is unchecked against measurements. With a hole in every cell the work function is under 2 eV, so the species probably draws too many electrons.", "r²SCAN": 285.86, "RPBE": 285.91, "PBEsol": 285.85}], "agreement": {"margin": 0.1, "all methods": {"on_each_member's_sign": {"agree": 4, "disagree": 0}, "on_each_pair's_order": {"agree": 1, "disagree": 0, "too_close_to_tell": 5}}, "RPBE against r²SCAN": {"on_each_member's_sign": {"agree": 4, "disagree": 0}, "on_each_pair's_order": {"agree": 1, "disagree": 0, "too_close_to_tell": 5}, "mean_difference": -0.005, "mean_absolute_difference_as_percent_of_the_mean_size": 0.0, "mean_absolute_difference_in_changes_between_members_as_percent_of_their_mean_size": null}, "PBEsol against r²SCAN": {"on_each_member's_sign": {"agree": 4, "disagree": 0}, "on_each_pair's_order": {"agree": 1, "disagree": 0, "too_close_to_tell": 5}, "mean_difference": -0.05, "mean_absolute_difference_as_percent_of_the_mean_size": 0.0, "mean_absolute_difference_in_changes_between_members_as_percent_of_their_mean_size": null}}}, {"quantity": "shift from free SiH(NMe2)3's C bonded to 3 H and N, in eV", "methods_and_checks": ["Plane-wave PAW DFT in VASP 6.6.1, as the difference of total energies with and without a core hole, corrected on a surface for the hole's periodic images. Each functional takes the same structure, which r²SCAN+rVV10 in our DFT code relaxed, mostly from a learned potential's proposal. Each element's binding energies are tied to one measured line, so the functionals' agreement on their size shows little, and it's their changes between members that test them. The runs have a frozen core, and on our test molecules r²SCAN's 2p shifts of Al, Si, P and S were on average 6 to 7% larger than all-electron PySCF's, by up to 0.6 eV, and some metals' were off by as large a share or more. A small shift whose initial- and final-state parts nearly cancel can be off by a larger one. A member with unlike atoms of an element gives the sort that its note names. Unless the quantity names an element, that atom can be of another element from one member to the next, as the one that binds comes first. Outside metals each face has its own zero, its vacuum level, so a change of binding energy between faces includes that of their potentials, and spectra wouldn't show it as it stands. Members can differ in their site and coverage, and their own records have the known errors."], "members": [{"member": "bare CoSi₂(111), ending in a Si–Co–Si trilayer", "note": "1s of C in C6H18N3Si, bonded to 3 H and N; counted from free SiH(NMe2)3's C bonded to 3 H and N; its sort is unchecked against measurements", "r²SCAN": 0.08, "RPBE": -0.08, "PBEsol": -0.02}, {"member": "bare NiSi(010), in the setting Pnma, whose b is the shortest axis", "note": "1s of C in C6H18N3Si, bonded to 3 H and N; counted from free SiH(NMe2)3's C bonded to 3 H and N; its own record has a doubt; its sort is unchecked against measurements. With a hole in every cell the work function is under 2 eV, so the species probably draws too many electrons.", "r²SCAN": -0.41, "RPBE": -0.54, "PBEsol": -0.47}, {"member": "bare NiAl(110)", "note": "1s of C in C6H18N3Si, bonded to 3 H and N; counted from free SiH(NMe2)3's C bonded to 3 H and N; its own record has a doubt; its sort is unchecked against measurements. With a hole in every cell the work function is under 2 eV, so the species probably draws too many electrons.", "r²SCAN": -0.45, "RPBE": -0.61, "PBEsol": -0.51}, {"member": "bare RuAl(110)", "note": "1s of C in C6H18N3Si, bonded to 3 H and N; counted from free SiH(NMe2)3's C bonded to 3 H and N; its own record has a doubt; its sort is unchecked against measurements. With a hole in every cell the work function is under 2 eV, so the species probably draws too many electrons.", "r²SCAN": -0.53, "RPBE": -0.57, "PBEsol": -0.46}], "agreement": {"margin": 0.1, "all methods": {"on_each_member's_sign": {"agree": 3, "disagree": 0, "too_close_to_tell": 1}, "on_each_pair's_order": {"agree": 3, "disagree": 0, "too_close_to_tell": 3}}, "RPBE against r²SCAN": {"on_each_member's_sign": {"agree": 3, "disagree": 0, "too_close_to_tell": 1}, "on_each_pair's_order": {"agree": 3, "disagree": 0, "too_close_to_tell": 3}, "mean_difference": -0.122, "mean_absolute_difference_as_percent_of_the_mean_size": 33.3, "mean_absolute_difference_in_changes_between_members_as_percent_of_their_mean_size": 20.9}, "PBEsol against r²SCAN": {"on_each_member's_sign": {"agree": 3, "disagree": 0, "too_close_to_tell": 1}, "on_each_pair's_order": {"agree": 3, "disagree": 0, "too_close_to_tell": 3}, "mean_difference": -0.0375, "mean_absolute_difference_as_percent_of_the_mean_size": 19.7, "mean_absolute_difference_in_changes_between_members_as_percent_of_their_mean_size": 27.3}}}, {"quantity": "shift from the substrate's own line, of a surface atom that the species has changed, in eV", "methods_and_checks": ["Plane-wave PAW DFT in VASP 6.6.1, as the difference of total energies with and without a core hole, corrected on a surface for the hole's periodic images. Each functional takes the same structure, which r²SCAN+rVV10 in our DFT code relaxed, mostly from a learned potential's proposal. Each element's binding energies are tied to one measured line, so the functionals' agreement on their size shows little, and it's their changes between members that test them. The runs have a frozen core, and on our test molecules r²SCAN's 2p shifts of Al, Si, P and S were on average 6 to 7% larger than all-electron PySCF's, by up to 0.6 eV, and some metals' were off by as large a share or more. A small shift whose initial- and final-state parts nearly cancel can be off by a larger one. A member with unlike atoms of an element gives the sort that its note names. Unless the quantity names an element, that atom can be of another element from one member to the next, as the one that binds comes first. Outside metals each face has its own zero, its vacuum level, so a change of binding energy between faces includes that of their potentials, and spectra wouldn't show it as it stands. Members can differ in their site and coverage, and their own records have the known errors."], "members": [{"member": "bare CoSi₂(111), ending in a Si–Co–Si trilayer", "note": "2p3/2 of surface Co bonded to 7 Si, and to Si of the species; its sort is unchecked against measurements", "r²SCAN": 0.34, "RPBE": 0.3, "PBEsol": 0.29}, {"member": "bare NiSi(010), in the setting Pnma, whose b is the shortest axis", "note": "2p3/2 of surface Si bonded to 4 Ni and Si, and to N of the species; its sort is unchecked against measurements", "r²SCAN": 0.23, "RPBE": 0.19, "PBEsol": 0.2}, {"member": "bare NiAl(110)", "note": "2p3/2 of surface Ni bonded to 6 Al and 4 Ni, and to Si of the species; its sort is unchecked against measurements", "r²SCAN": 0.52, "RPBE": 0.47, "PBEsol": 0.44}, {"member": "bare RuAl(110)", "note": "3d5/2 of surface Ru bonded to 6 Al and 4 Ru, and to N of the species; its sort is unchecked against measurements", "r²SCAN": 0.25, "RPBE": 0.22, "PBEsol": 0.23}], "agreement": {"margin": 0.1, "all methods": {"on_each_member's_sign": {"agree": 4, "disagree": 0}, "on_each_pair's_order": {"agree": 3, "disagree": 0, "too_close_to_tell": 3}}, "RPBE against r²SCAN": {"on_each_member's_sign": {"agree": 4, "disagree": 0}, "on_each_pair's_order": {"agree": 4, "disagree": 0, "too_close_to_tell": 2}, "mean_difference": -0.04, "mean_absolute_difference_as_percent_of_the_mean_size": 11.9, "mean_absolute_difference_in_changes_between_members_as_percent_of_their_mean_size": 6.3}, "PBEsol against r²SCAN": {"on_each_member's_sign": {"agree": 4, "disagree": 0}, "on_each_pair's_order": {"agree": 3, "disagree": 0, "too_close_to_tell": 3}, "mean_difference": -0.045, "mean_absolute_difference_as_percent_of_the_mean_size": 13.4, "mean_absolute_difference_in_changes_between_members_as_percent_of_their_mean_size": 20.8}}}]}